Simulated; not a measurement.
{"formula": "SrZrAs2", "space_group": "P6_3/mmc", "property": "band gap", "method": {"name": "HSE06, without phonons or spin–orbit coupling", "program": "dft", "known_error": "In our tests HSE06 closed several narrow gaps, of up to 0.3 eV, and an optical one of 0.75 eV. A zero can also be false where the real crystal has a lower symmetry."}, "values": {"band_gap_eV": 0.0}, "structure": {"cell": {"a": 4.014, "c": 14.133}, "sites": [["Sr", "2c", "1/3", "2/3", 0.25], ["Zr", "2a", 0, 0, 0], ["As", "4f", "1/3", "2/3", 0.6062]], "relaxed_in": "r²SCAN+rVV10", "starting_structure": "a calculated one, made by putting other elements into a structure from the Materials Project or the Crystallography Open Database and relaxing it with the learned potential PET-OMat"}, "ground_state": {"method": "r²SCAN+rVV10", "program": "dft", "energy_above_hull_meV_per_atom": 24, "band_gap_eV": 0.0, "magnetic_order": "none"}, "notes_on_the_results": {"notes": ["The valence and conduction bands overlap, by at least 0.46 eV.", "The remaining notes are on the crystal's structure and ground state.", "The crystal lies 24 meV per atom above another structure of this formula, one from Alexandria in space group R-3m."]}, "run_times": {"this_property": ["HSE06 single point with band energies (8 atoms, 98 k-points, bands at 4 k-points): 15 s on 16 vCPUs (AMD EPYC)."]}}